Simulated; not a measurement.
{"formula": "SmVO3", "space_group": "Pnma", "property": "Bader charges", "method": {"name": "r²SCAN+U (U = 1 eV on V), with Bader's analysis of the density", "program": "our DFT code", "known_error": "In our tests on ten compounds of lanthanides with 4f in the core, our DFT code's charge on the lanthanide was 0.03 to 0.08 e higher than VASP's, and no other element's differed by more."}, "notes": ["A Bader charge is not an oxidation state: in a salt it's usually smaller, and in an alloy it also counts how the atoms share the space.", "Our own script averages the atoms' charges, and gives any maximum of the density on a bond between two like atoms of a non-metal or metalloid to those atoms.", "The remaining notes are on the crystal's structure and ground state.", "Sm is calculated as trivalent, with its 4f electrons held in the core, so their moment and levels are left out. Its PAW file is pslibrary's, regenerated with an added f projector that was set by agreement with VASP.", "Sm's empty 4f level may really lie below the conduction band, and narrow the gap.", "In our tests on oxides, the gap in r²SCAN with a U missed measured ones by 0.5 eV on average, and was about as often too wide as too narrow.", "r²SCAN+U can choose the wrong magnetic order, or give one to a crystal that really has none."], "values": {"mean_charges_e": {"Sm": 2.19, "V": 1.93, "O": -1.37}, "mean_basin_volumes_Å3": {"Sm": 14.6, "V": 7.6, "O": 12.0}}, "structure": {"cell": {"a": 5.644, "b": 7.635, "c": 5.398}, "sites": [["Sm", "4c", 0.0628, 0.25, 0.4809], ["V", "4a", 0, 0, 0], ["O", "4c", 0.4714, 0.25, 0.5988], ["O", "8d", 0.2077, 0.5513, 0.693]], "relaxed_in": "r²SCAN+U (U = 1 eV on V)", "starting_structure": "a calculated one from the Materials Project"}, "ground_state": {"method": "r²SCAN+U", "program": "our DFT code", "energy_above_hull_meV_per_atom": 0, "magnetic_order_without_4f_moments": "antiferromagnetic"}, "run_times": {"this_property": ["Our DFT code, r²SCAN+U single point with Bader charges (20 atoms, 180 k-points, spin-polarised): 42 s on 16 vCPUs (AMD EPYC)."]}}